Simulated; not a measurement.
{"formula": "Cd2TeSe", "space_group": "P3m1", "property": "band gap", "method": {"name": "HSE06, without phonons or spin–orbit coupling, but for the values that name the coupling", "program": "dft", "known_error": "In our tests on 150 semiconductors to which it gave 1 to 4 eV, HSE06 missed the measured gap by 0.3 eV on average, and was up to about 1 eV too narrow in ionic ones."}, "notes": ["The change that spin–orbit coupling makes to the gap is from HSE06 made self-consistent with it.", "In our tests on 16 gaps under 4 eV, HSE06 with the coupling was 0.2 eV narrower than measured on average, and it can be 1 eV narrower in an ionic crystal."], "caution": "The crystal's structure or ground state is in some doubt; see the notes after the results.", "values": {"band_gap_eV": 1.07, "gap_type": "direct", "valence_top_at": "Γ", "conduction_bottom_at": "Γ", "least_direct_gap_eV": 1.07, "band_gap_with_spin_orbit_eV": 0.78, "least_direct_gap_with_spin_orbit_eV": 0.78}, "structure": {"cell": {"a": 4.459, "c": 7.303}, "sites": [["Cd", "1a", 0, 0, 0], ["Cd", "1b", "1/3", "2/3", 0.4678], ["Te", "1a", 0, 0, 0.613], ["Se", "1b", "1/3", "2/3", 0.1059]], "relaxed_in": "r²SCAN+rVV10", "starting_structure": "a calculated one from the Materials Project"}, "ground_state": {"method": "r²SCAN+rVV10", "program": "dft", "energy_above_hull_meV_per_atom": 21, "band_gap_eV": 0.64, "band_gap_with_spin_orbit_eV": 0.39, "magnetic_order": "none"}, "notes_on_the_results": {"notes": ["The remaining notes are on the crystal's structure and ground state.", "Another structure of this formula, one from the Materials Project in space group P-4m2, lies 6 meV per atom below the crystal."]}, "run_times": {"this_property": ["HSE06 single point, 2 runs (4 atoms): 7 s (36 k-points) and 11 s (144 k-points) on 16 vCPUs (AMD EPYC).", "HSE06+SOC single point (4 atoms, 36 k-points): 25 s on 16 vCPUs (AMD EPYC).", "Together these used 11 vCPU-minutes."]}}